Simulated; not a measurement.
{"material": "amorphous Ge₀.₉Al₀.₁O₁.₉₅ on 4H-SiC", "family": "amorphous insulators on GaN and silicon carbide", "design": {"channel": "4H-SiC", "host": "Ge", "guest": "Al", "share": 0.1, "nitrogen": 0}, "what": "one periodic stack of amorphous Ge₀.₉Al₀.₁O₁.₉₅ and 4H-SiC(0001), with two interfaces", "formula": "Al4C120Ge33H24O84Si120", "method": "Quenched from the melt with the learned potential PET-MAD, and partly relaxed in r²SCAN with the channel's inner planes held. The barriers use this stack's line-up, HSE06 edges for the channel, and dielectric-dependent PBE0 edges for the vibrating glass. The channel is two mirrored halves, whose backs are capped with hydrogen and face each other across a gap.", "check_against_measurements": {"summary": "Barriers for holes were compared with 18 photoemission values from three groups, mostly of simple oxides on GaN. A change of insulator within one group's values was 0.63 eV off, against 1.03 eV for predicting no change, but among the metal oxides alone it was hardly better than predicting no change. Barriers for electrons failed the same check (1.6 eV off, no better than no change), and oxynitrides, the interface's own dipole and the other properties are unchecked.", "properties": {"barrier for holes": {"bar": "missed, with an error in a change of 0.63 eV, where 0.5 was allowed and predicting no change gives 1.03", "least_change_taken_as_resolved": "0.65 eV"}}, "failed": {"barrier for electrons": "an error in a change of 1.63 eV, against a bar of 0.50 and 1.60 for predicting no change"}}, "caveats": ["The hybrid's gaps of these glasses can miss those of real films by about 2 eV either way. Silica's is 9.9 eV against a measured 8.9 (Afanas'ev and Stesmans, 2000), and MgO's barriers on GaN are 2.3 eV for holes and 0.1 for electrons, against a measured 1.2 and 2.8 (Supardan and colleagues, 2019)."], "caution": "Some of these results are doubtful; see the notes after them.", "quench_ps": 13.8, "barriers_ev": {"electrons": -0.305, "holes": 3.921}, "r2scan_gap_at_one_k_point_ev": 1.952, "largest_force_left_ev_angstrom": 0.037, "structure_from_learned_potential": {"lattice_angstrom": [[9.228, 5.328, 0.0], [-9.228, 5.328, 0.0], [0.0, 0.0, 46.889]], "sites_fractional": [["Si", 0.9989, 0.502, 0.5829], ["Si", 0.1664, 0.8348, 0.583], ["Si", 0.0054, 0.0033, 0.5852], ["Si", 0.1654, 0.3271, 0.5846], ["Si", 0.3248, 0.6609, 0.5846], ["Si", 0.3322, 0.1686, 0.5817], ["Si", 0.4966, 0.502, 0.583], ["Si", 0.6652, 0.8318, 0.5857], ["Si", 0.4936, 0.0019, 0.5866], ["Si", 0.6658, 0.3393, 0.5859], ["Si", 0.8349, 0.6674, 0.5838], ["Si", 0.8362, 0.1709, 0.5873], ["C", 0.1651, 0.6675, 0.57], ["C", 0.3332, 0.0014, 0.5698], ["C", 0.1663, 0.1665, 0.5691], ["C", 0.3291, 0.4984, 0.5705], ["C", 0.4962, 0.833, 0.5733], ["C", 0.5005, 0.3365, 0.5707], ["C", 0.6668, 0.668, 0.5708], ["C", 0.8328, 0.0012, 0.5731], ["C", 0.6656, 0.1684, 0.5739], ["C", 0.8317, 0.4997, 0.5705], ["C", 0.9991, 0.834, 0.5708], ["C", 0.0001, 0.3337, 0.5716], ["Si", 0.1666, 0.6668, 0.5303], ["Si", 0.3336, 0.0, 0.5303], ["Si", 0.1663, 0.1666, 0.5301], ["Si", 0.3321, 0.4995, 0.5307], ["Si", 0.4992, 0.8335, 0.5318], ["Si", 0.5005, 0.334, 0.5306], ["Si", 0.6669, 0.6673, 0.5308], ["Si", 0.8332, 0.0004, 0.5319], ["Si", 0.6665, 0.1669, 0.5321], ["Si", 0.8327, 0.4996, 0.5306], ["Si", 0.9997, 0.8337, 0.5308], ["Si", 0.9998, 0.3328, 0.5312], ["C", 0.1667, 0.5, 0.5174], ["C", 0.3333, 0.8333, 0.5174], ["C", 0.1667, 1.0, 0.5174], ["C", 0.3333, 0.3333, 0.5174], ["C", 0.5, 0.6667, 0.5174], ["C", 0.5, 0.1667, 0.5174], ["C", 0.6667, 0.5, 0.5174], ["C", 0.8333, 0.8333, 0.5174], ["C", 0.6667, 1.0, 0.5174], ["C", 0.8333, 0.3333, 0.5174], ["C", 0.0, 0.6667, 0.5174], ["C", 0.0, 0.1667, 0.5174], ["Si", 0.1667, 0.5, 0.4771], ["Si", 0.3333, 0.8333, 0.4771], ["Si", 0.1667, 1.0, 0.4771], ["Si", 0.3333, 0.3333, 0.4771], ["Si", 0.5, 0.6667, 0.4771], ["Si", 0.5, 0.1667, 0.4771], ["Si", 0.6667, 0.5, 0.4771], ["Si", 0.8333, 0.8333, 0.4771], ["Si", 0.6667, 1.0, 0.4771], ["Si", 0.8333, 0.3333, 0.4771], ["Si", 0.0, 0.6667, 0.4771], ["Si", 0.0, 0.1667, 0.4771], ["C", 0.1667, 0.6667, 0.4636], ["C", 0.3333, 0.0, 0.4636], ["C", 0.1667, 0.1667, 0.4636], ["C", 0.3333, 0.5, 0.4636], ["C", 0.5, 0.8333, 0.4636], ["C", 0.5, 0.3333, 0.4636], ["C", 0.6667, 0.6667, 0.4636], ["C", 0.8333, 0.0, 0.4636], ["C", 0.6667, 0.1667, 0.4636], ["C", 0.8333, 0.5, 0.4636], ["C", 0.0, 0.8333, 0.4636], ["C", 0.0, 0.3333, 0.4636], ["Si", 0.1667, 0.6667, 0.4233], ["Si", 0.3333, 0.0, 0.4233], ["Si", 0.1667, 0.1667, 0.4233], ["Si", 0.3333, 0.5, 0.4233], ["Si", 0.5, 0.8333, 0.4233], ["Si", 0.5, 0.3333, 0.4233], ["Si", 0.6667, 0.6667, 0.4233], ["Si", 0.8333, 0.0, 0.4233], ["Si", 0.6667, 0.1667, 0.4233], ["Si", 0.8333, 0.5, 0.4233], ["Si", 0.0, 0.8333, 0.4233], ["Si", 0.0, 0.3333, 0.4233], ["C", 1.0, 0.5, 0.41], ["C", 0.1667, 0.8333, 0.41], ["C", 0.0, 0.0, 0.41], ["C", 0.1667, 0.3333, 0.41], ["C", 0.3333, 0.6667, 0.41], ["C", 0.3333, 0.1667, 0.41], ["C", 0.5, 0.5, 0.41], ["C", 0.6667, 0.8333, 0.41], ["C", 0.5, 1.0, 0.41], ["C", 0.6667, 0.3333, 0.41], ["C", 0.8333, 0.6667, 0.41], ["C", 0.8333, 0.1667, 0.41], ["Si", 1.0, 0.5, 0.3697], ["Si", 0.1667, 0.8333, 0.3697], ["Si", 0.0, 0.0, 0.3697], ["Si", 0.1667, 0.3333, 0.3697], ["Si", 0.3333, 0.6667, 0.3697], ["Si", 0.3333, 0.1667, 0.3697], ["Si", 0.5, 0.5, 0.3697], ["Si", 0.6667, 0.8333, 0.3697], ["Si", 0.5, 1.0, 0.3697], ["Si", 0.6667, 0.3333, 0.3697], ["Si", 0.8333, 0.6667, 0.3697], ["Si", 0.8333, 0.1667, 0.3697], ["C", 0.1667, 0.6667, 0.3562], ["C", 0.3333, 0.0, 0.3562], ["C", 0.1667, 0.1667, 0.3562], ["C", 0.3333, 0.5, 0.3562], ["C", 0.5, 0.8333, 0.3562], ["C", 0.5, 0.3333, 0.3562], ["C", 0.6667, 0.6667, 0.3562], ["C", 0.8333, 0.0, 0.3562], ["C", 0.6667, 0.1667, 0.3562], ["C", 0.8333, 0.5, 0.3562], ["C", 0.0, 0.8333, 0.3562], ["C", 0.0, 0.3333, 0.3562], ["H", 0.1667, 0.6667, 0.3334], ["H", 0.3333, 0.0, 0.3334], ["H", 0.1667, 0.1667, 0.3334], ["H", 0.3333, 0.5, 0.3334], ["H", 0.5, 0.8333, 0.3334], ["H", 0.5, 0.3333, 0.3334], ["H", 0.6667, 0.6667, 0.3334], ["H", 0.8333, 0.0, 0.3334], ["H", 0.6667, 0.1667, 0.3334], ["H", 0.8333, 0.5, 0.3334], ["H", 0.0, 0.8333, 0.3334], ["H", 0.0, 0.3333, 0.3334], ["Si", 0.9973, 0.5039, 0.9986], ["Si", 0.1725, 0.8408, 0.9984], ["Si", 0.0027, 0.0113, 0.0001], ["Si", 0.1711, 0.3391, 0.0005], ["Si", 0.3344, 0.6695, 0.0008], ["Si", 0.3359, 0.169, 0.9997], ["Si", 0.5, 0.5036, 0.0001], ["Si", 0.6681, 0.84, 0.9997], ["Si", 0.5028, 0.0036, 0.001], ["Si", 0.6678, 0.3368, 0.0009], ["Si", 0.8346, 0.6704, 0.9996], ["Si", 0.8347, 0.1706, 0.0006], ["C", 0.1658, 0.6703, 0.0121], ["C", 0.3359, 0.0034, 0.0136], ["C", 0.171, 0.1724, 0.0137], ["C", 0.3353, 0.504, 0.0146], ["C", 0.5008, 0.836, 0.0139], ["C", 0.5005, 0.3365, 0.0132], ["C", 0.6681, 0.6718, 0.0124], ["C", 0.8341, 0.004, 0.0141], ["C", 0.6684, 0.1706, 0.0141], ["C", 0.8342, 0.5043, 0.0141], ["C", 0.0029, 0.8397, 0.0116], ["C", 0.0018, 0.3383, 0.0124], ["Si", 0.1661, 0.6673, 0.0531], ["Si", 0.3335, 0.0003, 0.0537], ["Si", 0.1676, 0.1677, 0.0537], ["Si", 0.3337, 0.5005, 0.0541], ["Si", 0.5002, 0.8336, 0.0538], ["Si", 0.4998, 0.3337, 0.0535], ["Si", 0.6669, 0.6677, 0.0532], ["Si", 0.8333, 0.0004, 0.0539], ["Si", 0.667, 0.1673, 0.054], ["Si", 0.8337, 0.5008, 0.0538], ["Si", 0.0006, 0.8344, 0.0529], ["Si", 0.0002, 0.3344, 0.0533], ["C", 0.1667, 0.5, 0.067], ["C", 0.3333, 0.8333, 0.067], ["C", 0.1667, 1.0, 0.067], ["C", 0.3333, 0.3333, 0.067], ["C", 0.5, 0.6667, 0.067], ["C", 0.5, 0.1667, 0.067], ["C", 0.6667, 0.5, 0.067], ["C", 0.8333, 0.8333, 0.067], ["C", 0.6667, 1.0, 0.067], ["C", 0.8333, 0.3333, 0.067], ["C", 0.0, 0.6667, 0.067], ["C", 0.0, 0.1667, 0.067], ["Si", 0.1667, 0.5, 0.1074], ["Si", 0.3333, 0.8333, 0.1074], ["Si", 0.1667, 1.0, 0.1074], ["Si", 0.3333, 0.3333, 0.1074], ["Si", 0.5, 0.6667, 0.1074], ["Si", 0.5, 0.1667, 0.1074], ["Si", 0.6667, 0.5, 0.1074], ["Si", 0.8333, 0.8333, 0.1074], ["Si", 0.6667, 1.0, 0.1074], ["Si", 0.8333, 0.3333, 0.1074], ["Si", 0.0, 0.6667, 0.1074], ["Si", 0.0, 0.1667, 0.1074], ["C", 0.1667, 0.6667, 0.1208], ["C", 0.3333, 0.0, 0.1208], ["C", 0.1667, 0.1667, 0.1208], ["C", 0.3333, 0.5, 0.1208], ["C", 0.5, 0.8333, 0.1208], ["C", 0.5, 0.3333, 0.1208], ["C", 0.6667, 0.6667, 0.1208], ["C", 0.8333, 0.0, 0.1208], ["C", 0.6667, 0.1667, 0.1208], ["C", 0.8333, 0.5, 0.1208], ["C", 0.0, 0.8333, 0.1208], ["C", 0.0, 0.3333, 0.1208], ["Si", 0.1667, 0.6667, 0.1611], ["Si", 0.3333, 0.0, 0.1611], ["Si", 0.1667, 0.1667, 0.1611], ["Si", 0.3333, 0.5, 0.1611], ["Si", 0.5, 0.8333, 0.1611], ["Si", 0.5, 0.3333, 0.1611], ["Si", 0.6667, 0.6667, 0.1611], ["Si", 0.8333, 0.0, 0.1611], ["Si", 0.6667, 0.1667, 0.1611], ["Si", 0.8333, 0.5, 0.1611], ["Si", 0.0, 0.8333, 0.1611], ["Si", 0.0, 0.3333, 0.1611], ["C", 1.0, 0.5, 0.1744], ["C", 0.1667, 0.8333, 0.1744], ["C", 0.0, 0.0, 0.1744], ["C", 0.1667, 0.3333, 0.1744], ["C", 0.3333, 0.6667, 0.1744], ["C", 0.3333, 0.1667, 0.1744], ["C", 0.5, 0.5, 0.1744], ["C", 0.6667, 0.8333, 0.1744], ["C", 0.5, 1.0, 0.1744], ["C", 0.6667, 0.3333, 0.1744], ["C", 0.8333, 0.6667, 0.1744], ["C", 0.8333, 0.1667, 0.1744], ["Si", 1.0, 0.5, 0.2148], ["Si", 0.1667, 0.8333, 0.2148], ["Si", 0.0, 0.0, 0.2148], ["Si", 0.1667, 0.3333, 0.2148], ["Si", 0.3333, 0.6667, 0.2148], ["Si", 0.3333, 0.1667, 0.2148], ["Si", 0.5, 0.5, 0.2148], ["Si", 0.6667, 0.8333, 0.2148], ["Si", 0.5, 1.0, 0.2148], ["Si", 0.6667, 0.3333, 0.2148], ["Si", 0.8333, 0.6667, 0.2148], ["Si", 0.8333, 0.1667, 0.2148], ["C", 0.1667, 0.6667, 0.2282], ["C", 0.3333, 0.0, 0.2282], ["C", 0.1667, 0.1667, 0.2282], ["C", 0.3333, 0.5, 0.2282], ["C", 0.5, 0.8333, 0.2282], ["C", 0.5, 0.3333, 0.2282], ["C", 0.6667, 0.6667, 0.2282], ["C", 0.8333, 0.0, 0.2282], ["C", 0.6667, 0.1667, 0.2282], ["C", 0.8333, 0.5, 0.2282], ["C", 0.0, 0.8333, 0.2282], ["C", 0.0, 0.3333, 0.2282], ["H", 0.1667, 0.6667, 0.2511], ["H", 0.3333, 0.0, 0.2511], ["H", 0.1667, 0.1667, 0.2511], ["H", 0.3333, 0.5, 0.2511], ["H", 0.5, 0.8333, 0.2511], ["H", 0.5, 0.3333, 0.2511], ["H", 0.6667, 0.6667, 0.2511], ["H", 0.8333, 0.0, 0.2511], ["H", 0.6667, 0.1667, 0.2511], ["H", 0.8333, 0.5, 0.2511], ["H", 0.0, 0.8333, 0.2511], ["H", 0.0, 0.3333, 0.2511], ["Ge", 0.7534, 0.7796, 0.7424], ["Ge", 0.258, 0.3622, 0.7611], ["Ge", 0.8138, 0.5724, 0.8825], ["O", 0.3384, 0.1605, 0.9649], ["O", 0.0077, 0.0422, 0.9664], ["Ge", 0.1439, 0.559, 0.6411], ["O", 0.5197, 0.4581, 0.8145], ["O", 0.2489, 0.7405, 0.7731], ["Ge", 0.4091, 0.3157, 0.8381], ["O", 0.1312, 0.6251, 0.8242], ["O", 0.3657, 0.7284, 0.7164], ["O", 0.1931, 0.3352, 0.7259], ["O", 0.736, 0.1653, 0.7608], ["O", 0.0957, 0.2289, 0.7778], ["O", 0.6493, 0.7984, 0.7164], ["O", 0.9759, 0.5035, 0.9635], ["O", 0.2984, 0.3203, 0.6648], ["O", 0.6557, 0.8147, 0.6208], ["O", 0.8736, 0.9663, 0.9134], ["O", 0.463, 0.6882, 0.6663], ["O", 0.5078, 0.054, 0.8027], ["Ge", 0.6723, 0.0144, 0.9499], ["O", 0.517, 0.9823, 0.8625], ["O", 0.2678, 0.1894, 0.8161], ["O", 0.8446, 0.1844, 0.622], ["O", 0.1856, 0.353, 0.9656], ["O", 0.3292, 0.164, 0.6167], ["O", 0.7984, 0.201, 0.6803], ["O", 0.2528, 0.9374, 0.8348], ["O", 0.7683, 0.0511, 0.8121], ["O", 0.899, 0.4943, 0.8628], ["Ge", 0.1595, 0.1605, 0.6437], ["Ge", 0.5657, 0.6552, 0.6409], ["O", 0.4622, 0.4971, 0.7113], ["Ge", 0.9343, 0.2303, 0.6555], ["O", 0.9838, 0.2015, 0.8521], ["Ge", 0.3115, 0.32, 0.7011], ["Ge", 0.2664, 0.7902, 0.6935], ["O", 0.8829, 0.7494, 0.7268], ["Ge", 0.3365, 0.5083, 0.9505], ["O", 0.7897, 0.8755, 0.8593], ["Ge", 0.0439, 0.8028, 0.746], ["O", 0.8374, 0.9434, 0.7617], ["O", 0.1609, 0.3049, 0.6188], ["O", 0.7035, 0.4053, 0.7775], ["Al", 0.3855, 0.8382, 0.7498], ["O", 0.6652, 0.5706, 0.8646], ["Al", 0.5041, 0.6813, 0.7867], ["O", 0.406, 0.3266, 0.7619], ["O", 0.9434, 0.7476, 0.8885], ["O", 0.1019, 0.2509, 0.9117], ["Al", 0.9288, 0.899, 0.8856], ["O", 0.3022, 0.6368, 0.6196], ["O", 0.1206, 0.9819, 0.7586], ["Ge", 0.4455, 0.0492, 0.8374], ["Al", 0.8772, 0.0342, 0.8363], ["Ge", 0.434, 0.1049, 0.7089], ["O", 0.0089, 0.1274, 0.6662], ["Ge", 0.7488, 0.5193, 0.6425], ["O", 0.3904, 0.9658, 0.6818], ["Ge", 0.6276, 0.7057, 0.8513], ["O", 0.0735, 0.4107, 0.6634], ["O", 0.9857, 0.4352, 0.7786], ["O", 0.6668, 0.3618, 0.6208], ["O", 0.8577, 0.4172, 0.7256], ["O", 0.335, 0.5345, 0.7768], ["Ge", 0.8166, 0.4978, 0.9495], ["Ge", 0.6465, 0.0341, 0.7872], ["Ge", 0.5006, 0.9728, 0.8998], ["O", 0.6257, 0.6326, 0.7659], ["O", 0.9993, 0.5147, 0.6177], ["Ge", 0.0148, 0.0426, 0.7754], ["O", 0.5152, 0.006, 0.9662], ["O", 0.453, 0.8016, 0.9123], ["O", 0.5381, 0.8527, 0.7706], ["O", 0.1932, 0.8559, 0.9636], ["O", 0.3156, 0.3349, 0.8665], ["Ge", 0.8194, 0.354, 0.7605], ["O", 0.8391, 0.4855, 0.6696], ["O", 0.487, 0.5037, 0.9652], ["O", 0.7642, 0.4718, 0.9142], ["O", 0.142, 0.0126, 0.9205], ["O", 0.4904, 0.5072, 0.6177], ["O", 0.6127, 0.7416, 0.8161], ["O", 0.9899, 0.981, 0.8125], ["O", 0.9795, 0.6916, 0.7764], ["Ge", 0.276, 0.0112, 0.9412], ["O", 0.2127, 0.0363, 0.6611], ["Ge", 0.5668, 0.4446, 0.7788], ["O", 0.1662, 0.6937, 0.6655], ["Ge", 0.1318, 0.2848, 0.8747], ["O", 0.5012, 0.2267, 0.8492], ["O", 0.8292, 0.656, 0.9646], ["Ge", 0.4862, 0.664, 0.7021], ["O", 0.3928, 0.0388, 0.913], ["O", 0.4569, 0.6632, 0.8628], ["O", 0.1791, 0.8407, 0.6176], ["O", 0.4475, 0.0139, 0.7383], ["O", 0.1662, 0.7972, 0.7223], ["Ge", 0.3079, 0.0016, 0.6352], ["Ge", 0.033, 0.0858, 0.9303], ["O", 0.4693, 0.0078, 0.6217], ["Ge", 0.1534, 0.0262, 0.8333], ["O", 0.3389, 0.5159, 0.9143], ["Ge", 0.772, 0.3386, 0.6931], ["O", 0.2157, 0.7095, 0.8818], ["O", 0.6695, 0.8595, 0.9647], ["O", 0.3339, 0.6576, 0.966], ["O", 0.8404, 0.6645, 0.6186], ["O", 0.6611, 0.5957, 0.6623], ["O", 0.3118, 0.165, 0.7142], ["O", 0.0799, 0.0298, 0.8657], ["O", 0.0321, 0.0153, 0.6188], ["O", 0.8252, 0.1627, 0.9657], ["Ge", 0.0881, 0.6183, 0.7887], ["O", 0.6744, 0.3448, 0.9661], ["Ge", 0.0864, 0.5729, 0.8594], ["Ge", 0.3411, 0.6471, 0.8909], ["O", 0.5855, 0.2651, 0.6979], ["O", 0.1632, 0.4664, 0.8714], ["O", 0.6739, 0.0705, 0.9152]]}, "structure_after_r2scan": {"lattice_angstrom": [[9.228, 5.328, 0.0], [-9.228, 5.328, 0.0], [0.0, 0.0, 46.889]], "sites_fractional": [["Si", 0.9989, 0.5, 0.5829], ["Si", 0.1659, 0.8314, 0.5826], ["Si", 0.0051, 0.0002, 0.5848], ["Si", 0.1654, 0.3251, 0.5845], ["Si", 0.3253, 0.6588, 0.5844], ["Si", 0.3317, 0.1667, 0.5814], ["Si", 0.4967, 0.4996, 0.5827], ["Si", 0.6656, 0.8299, 0.5855], ["Si", 0.4946, 1.0, 0.5863], ["Si", 0.6661, 0.3368, 0.5856], ["Si", 0.8349, 0.6649, 0.5838], ["Si", 0.8364, 0.1684, 0.5868], ["C", 0.1652, 0.665, 0.57], ["C", 0.3331, 0.9996, 0.5698], ["C", 0.1661, 0.1646, 0.5691], ["C", 0.3294, 0.4964, 0.5705], ["C", 0.4968, 0.8313, 0.5734], ["C", 0.5003, 0.3341, 0.5708], ["C", 0.6671, 0.666, 0.5709], ["C", 0.833, 0.9992, 0.5731], ["C", 0.666, 0.1665, 0.5738], ["C", 0.8318, 0.4978, 0.5705], ["C", 0.9988, 0.8314, 0.5707], ["C", 0.0004, 0.3323, 0.5716], ["Si", 0.1665, 0.6662, 0.5302], ["Si", 0.3335, 0.9998, 0.5303], ["Si", 0.1663, 0.1663, 0.53], ["Si", 0.332, 0.499, 0.5306], ["Si", 0.4992, 0.8331, 0.5317], ["Si", 0.5005, 0.3337, 0.5305], ["Si", 0.6671, 0.6669, 0.5308], ["Si", 0.8332, 0.9999, 0.5317], ["Si", 0.6666, 0.1666, 0.5319], ["Si", 0.8328, 0.4993, 0.5306], ["Si", 0.9996, 0.8331, 0.5307], ["Si", 0.0, 0.3328, 0.5311], ["C", 0.1667, 0.5, 0.5174], ["C", 0.3333, 0.8333, 0.5174], ["C", 0.1667, 1.0, 0.5174], ["C", 0.3333, 0.3333, 0.5174], ["C", 0.5, 0.6667, 0.5174], ["C", 0.5, 0.1667, 0.5174], ["C", 0.6667, 0.5, 0.5174], ["C", 0.8333, 0.8333, 0.5174], ["C", 0.6667, 1.0, 0.5174], ["C", 0.8333, 0.3333, 0.5174], ["C", 0.0, 0.6667, 0.5174], ["C", 0.0, 0.1667, 0.5174], ["Si", 0.1667, 0.5, 0.4771], ["Si", 0.3333, 0.8333, 0.4771], ["Si", 0.1667, 1.0, 0.4771], ["Si", 0.3333, 0.3333, 0.4771], ["Si", 0.5, 0.6667, 0.4771], ["Si", 0.5, 0.1667, 0.4771], ["Si", 0.6667, 0.5, 0.4771], ["Si", 0.8333, 0.8333, 0.4771], ["Si", 0.6667, 1.0, 0.4771], ["Si", 0.8333, 0.3333, 0.4771], ["Si", 0.0, 0.6667, 0.4771], ["Si", 0.0, 0.1667, 0.4771], ["C", 0.1667, 0.6667, 0.4636], ["C", 0.3333, 0.0, 0.4636], ["C", 0.1667, 0.1667, 0.4636], ["C", 0.3333, 0.5, 0.4636], ["C", 0.5, 0.8333, 0.4636], ["C", 0.5, 0.3333, 0.4636], ["C", 0.6667, 0.6667, 0.4636], ["C", 0.8333, 0.0, 0.4636], ["C", 0.6667, 0.1667, 0.4636], ["C", 0.8333, 0.5, 0.4636], ["C", 0.0, 0.8333, 0.4636], ["C", 0.0, 0.3333, 0.4636], ["Si", 0.1667, 0.6667, 0.4233], ["Si", 0.3333, 0.0, 0.4233], ["Si", 0.1667, 0.1667, 0.4233], ["Si", 0.3333, 0.5, 0.4233], ["Si", 0.5, 0.8333, 0.4233], ["Si", 0.5, 0.3333, 0.4233], ["Si", 0.6667, 0.6667, 0.4233], ["Si", 0.8333, 0.0, 0.4233], ["Si", 0.6667, 0.1667, 0.4233], ["Si", 0.8333, 0.5, 0.4233], ["Si", 0.0, 0.8333, 0.4233], ["Si", 0.0, 0.3333, 0.4233], ["C", 1.0, 0.5, 0.41], ["C", 0.1667, 0.8333, 0.41], ["C", 0.0, 0.0, 0.41], ["C", 0.1667, 0.3333, 0.41], ["C", 0.3333, 0.6667, 0.41], ["C", 0.3333, 0.1667, 0.41], ["C", 0.5, 0.5, 0.41], ["C", 0.6667, 0.8333, 0.41], ["C", 0.5, 1.0, 0.41], ["C", 0.6667, 0.3333, 0.41], ["C", 0.8333, 0.6667, 0.41], ["C", 0.8333, 0.1667, 0.41], ["Si", 1.0, 0.5, 0.3697], ["Si", 0.1667, 0.8333, 0.3697], ["Si", 0.0, 0.0, 0.3697], ["Si", 0.1667, 0.3333, 0.3697], ["Si", 0.3333, 0.6667, 0.3697], ["Si", 0.3333, 0.1667, 0.3697], ["Si", 0.5, 0.5, 0.3697], ["Si", 0.6667, 0.8333, 0.3697], ["Si", 0.5, 1.0, 0.3697], ["Si", 0.6667, 0.3333, 0.3697], ["Si", 0.8333, 0.6667, 0.3697], ["Si", 0.8333, 0.1667, 0.3697], ["C", 0.1667, 0.6667, 0.3562], ["C", 0.3333, 0.0, 0.3562], ["C", 0.1667, 0.1667, 0.3562], ["C", 0.3333, 0.5, 0.3562], ["C", 0.5, 0.8333, 0.3562], ["C", 0.5, 0.3333, 0.3562], ["C", 0.6667, 0.6667, 0.3562], ["C", 0.8333, 0.0, 0.3562], ["C", 0.6667, 0.1667, 0.3562], ["C", 0.8333, 0.5, 0.3562], ["C", 0.0, 0.8333, 0.3562], ["C", 0.0, 0.3333, 0.3562], ["H", 0.1667, 0.6667, 0.3334], ["H", 0.3333, 0.0, 0.3334], ["H", 0.1667, 0.1667, 0.3334], ["H", 0.3333, 0.5, 0.3334], ["H", 0.5, 0.8333, 0.3334], ["H", 0.5, 0.3333, 0.3334], ["H", 0.6667, 0.6667, 0.3334], ["H", 0.8333, 0.0, 0.3334], ["H", 0.6667, 0.1667, 0.3334], ["H", 0.8333, 0.5, 0.3334], ["H", 0.0, 0.8333, 0.3334], ["H", 0.0, 0.3333, 0.3334], ["Si", 0.9971, 0.5005, 0.9991], ["Si", 0.1718, 0.8366, 0.9989], ["Si", 0.0011, 0.0065, 0.9998], ["Si", 0.1689, 0.3347, 0.0007], ["Si", 0.3329, 0.666, 0.0007], ["Si", 0.3347, 0.1653, 0.9996], ["Si", 0.4994, 0.5005, 0.0002], ["Si", 0.6673, 0.8366, 1.0], ["Si", 0.5014, 0.0006, 0.0014], ["Si", 0.6661, 0.3327, 0.0015], ["Si", 0.8334, 0.6664, 0.9994], ["Si", 0.8343, 0.1684, 0.0011], ["C", 0.1653, 0.6671, 0.0124], ["C", 0.335, 0.0007, 0.0137], ["C", 0.1693, 0.1682, 0.0133], ["C", 0.3341, 0.5008, 0.0145], ["C", 0.4995, 0.8328, 0.0138], ["C", 0.4991, 0.3334, 0.0131], ["C", 0.6677, 0.6687, 0.0123], ["C", 0.834, 0.0013, 0.014], ["C", 0.6674, 0.1674, 0.0144], ["C", 0.8333, 0.5012, 0.0141], ["C", 0.0017, 0.8361, 0.0113], ["C", 0.0013, 0.3355, 0.0127], ["Si", 0.166, 0.6666, 0.0532], ["Si", 0.3335, 1.0, 0.0538], ["Si", 0.1674, 0.1669, 0.0536], ["Si", 0.3335, 0.5, 0.0541], ["Si", 0.4998, 0.8329, 0.0538], ["Si", 0.4993, 0.3331, 0.0536], ["Si", 0.6668, 0.6672, 0.0533], ["Si", 0.8333, 1.0, 0.0539], ["Si", 0.6667, 0.1667, 0.0541], ["Si", 0.8336, 0.5003, 0.0538], ["Si", 0.0003, 0.8337, 0.0529], ["Si", 0.0001, 0.3339, 0.0535], ["C", 0.1667, 0.5, 0.067], ["C", 0.3333, 0.8333, 0.067], ["C", 0.1667, 1.0, 0.067], ["C", 0.3333, 0.3333, 0.067], ["C", 0.5, 0.6667, 0.067], ["C", 0.5, 0.1667, 0.067], ["C", 0.6667, 0.5, 0.067], ["C", 0.8333, 0.8333, 0.067], ["C", 0.6667, 1.0, 0.067], ["C", 0.8333, 0.3333, 0.067], ["C", 0.0, 0.6667, 0.067], ["C", 0.0, 0.1667, 0.067], ["Si", 0.1667, 0.5, 0.1074], ["Si", 0.3333, 0.8333, 0.1074], ["Si", 0.1667, 1.0, 0.1074], ["Si", 0.3333, 0.3333, 0.1074], ["Si", 0.5, 0.6667, 0.1074], ["Si", 0.5, 0.1667, 0.1074], ["Si", 0.6667, 0.5, 0.1074], ["Si", 0.8333, 0.8333, 0.1074], ["Si", 0.6667, 1.0, 0.1074], ["Si", 0.8333, 0.3333, 0.1074], ["Si", 0.0, 0.6667, 0.1074], ["Si", 0.0, 0.1667, 0.1074], ["C", 0.1667, 0.6667, 0.1208], ["C", 0.3333, 0.0, 0.1208], ["C", 0.1667, 0.1667, 0.1208], ["C", 0.3333, 0.5, 0.1208], ["C", 0.5, 0.8333, 0.1208], ["C", 0.5, 0.3333, 0.1208], ["C", 0.6667, 0.6667, 0.1208], ["C", 0.8333, 0.0, 0.1208], ["C", 0.6667, 0.1667, 0.1208], ["C", 0.8333, 0.5, 0.1208], ["C", 0.0, 0.8333, 0.1208], ["C", 0.0, 0.3333, 0.1208], ["Si", 0.1667, 0.6667, 0.1611], ["Si", 0.3333, 0.0, 0.1611], ["Si", 0.1667, 0.1667, 0.1611], ["Si", 0.3333, 0.5, 0.1611], ["Si", 0.5, 0.8333, 0.1611], ["Si", 0.5, 0.3333, 0.1611], ["Si", 0.6667, 0.6667, 0.1611], ["Si", 0.8333, 0.0, 0.1611], ["Si", 0.6667, 0.1667, 0.1611], ["Si", 0.8333, 0.5, 0.1611], ["Si", 0.0, 0.8333, 0.1611], ["Si", 0.0, 0.3333, 0.1611], ["C", 1.0, 0.5, 0.1744], ["C", 0.1667, 0.8333, 0.1744], ["C", 0.0, 0.0, 0.1744], ["C", 0.1667, 0.3333, 0.1744], ["C", 0.3333, 0.6667, 0.1744], ["C", 0.3333, 0.1667, 0.1744], ["C", 0.5, 0.5, 0.1744], ["C", 0.6667, 0.8333, 0.1744], ["C", 0.5, 1.0, 0.1744], ["C", 0.6667, 0.3333, 0.1744], ["C", 0.8333, 0.6667, 0.1744], ["C", 0.8333, 0.1667, 0.1744], ["Si", 1.0, 0.5, 0.2148], ["Si", 0.1667, 0.8333, 0.2148], ["Si", 0.0, 0.0, 0.2148], ["Si", 0.1667, 0.3333, 0.2148], ["Si", 0.3333, 0.6667, 0.2148], ["Si", 0.3333, 0.1667, 0.2148], ["Si", 0.5, 0.5, 0.2148], ["Si", 0.6667, 0.8333, 0.2148], ["Si", 0.5, 1.0, 0.2148], ["Si", 0.6667, 0.3333, 0.2148], ["Si", 0.8333, 0.6667, 0.2148], ["Si", 0.8333, 0.1667, 0.2148], ["C", 0.1667, 0.6667, 0.2282], ["C", 0.3333, 0.0, 0.2282], ["C", 0.1667, 0.1667, 0.2282], ["C", 0.3333, 0.5, 0.2282], ["C", 0.5, 0.8333, 0.2282], ["C", 0.5, 0.3333, 0.2282], ["C", 0.6667, 0.6667, 0.2282], ["C", 0.8333, 0.0, 0.2282], ["C", 0.6667, 0.1667, 0.2282], ["C", 0.8333, 0.5, 0.2282], ["C", 0.0, 0.8333, 0.2282], ["C", 0.0, 0.3333, 0.2282], ["H", 0.1667, 0.6667, 0.2511], ["H", 0.3333, 0.0, 0.2511], ["H", 0.1667, 0.1667, 0.2511], ["H", 0.3333, 0.5, 0.2511], ["H", 0.5, 0.8333, 0.2511], ["H", 0.5, 0.3333, 0.2511], ["H", 0.6667, 0.6667, 0.2511], ["H", 0.8333, 0.0, 0.2511], ["H", 0.6667, 0.1667, 0.2511], ["H", 0.8333, 0.5, 0.2511], ["H", 0.0, 0.8333, 0.2511], ["H", 0.0, 0.3333, 0.2511], ["Ge", 0.7562, 0.7431, 0.7419], ["Ge", 0.2615, 0.3275, 0.7611], ["Ge", 0.8084, 0.5374, 0.8829], ["O", 0.3367, 0.1531, 0.9645], ["O", 0.0023, 0.0326, 0.9657], ["Ge", 0.1449, 0.5526, 0.6405], ["O", 0.5259, 0.4229, 0.8147], ["O", 0.2636, 0.7005, 0.7761], ["Ge", 0.4104, 0.284, 0.8384], ["O", 0.1119, 0.6025, 0.8256], ["O", 0.3767, 0.7079, 0.7166], ["O", 0.1975, 0.31, 0.7261], ["O", 0.7441, 0.1378, 0.7602], ["O", 0.0983, 0.1926, 0.7772], ["O", 0.6573, 0.77, 0.7161], ["O", 0.976, 0.4972, 0.9639], ["O", 0.3012, 0.3077, 0.6647], ["O", 0.6575, 0.8127, 0.6208], ["O", 0.875, 0.9359, 0.9117], ["O", 0.4655, 0.6751, 0.6666], ["O", 0.5254, 0.0315, 0.8035], ["Ge", 0.6723, 0.012, 0.9513], ["O", 0.5213, 0.9562, 0.8635], ["O", 0.2715, 0.1562, 0.8161], ["O", 0.8442, 0.1791, 0.6216], ["O", 0.182, 0.3454, 0.9657], ["O", 0.3263, 0.159, 0.6167], ["O", 0.8004, 0.1897, 0.679], ["O", 0.2645, 0.9072, 0.833], ["O", 0.7803, 0.0132, 0.8098], ["O", 0.8904, 0.4534, 0.8642], ["Ge", 0.1623, 0.1523, 0.6427], ["Ge", 0.5712, 0.6517, 0.6402], ["O", 0.4663, 0.4734, 0.7112], ["Ge", 0.9386, 0.2234, 0.6542], ["O", 0.9882, 0.1615, 0.8507], ["Ge", 0.315, 0.2974, 0.7007], ["Ge", 0.2805, 0.7734, 0.6937], ["O", 0.884, 0.7089, 0.7264], ["Ge", 0.3323, 0.5002, 0.9514], ["O", 0.794, 0.838, 0.8583], ["Ge", 0.0471, 0.7699, 0.7451], ["O", 0.8409, 0.9061, 0.7611], ["O", 0.1595, 0.3, 0.6189], ["O", 0.7103, 0.3791, 0.7763], ["Al", 0.3813, 0.8094, 0.7503], ["O", 0.6594, 0.5353, 0.8649], ["Al", 0.5025, 0.6513, 0.7862], ["O", 0.4102, 0.293, 0.7618], ["O", 0.9433, 0.7115, 0.888], ["O", 0.0951, 0.2239, 0.9102], ["Al", 0.9341, 0.8656, 0.8854], ["O", 0.3031, 0.633, 0.6195], ["O", 0.1234, 0.9494, 0.7571], ["Ge", 0.4549, 0.0223, 0.8373], ["Al", 0.8827, 0.9944, 0.8353], ["Ge", 0.442, 0.0859, 0.7119], ["O", 0.0136, 0.1218, 0.6657], ["Ge", 0.7521, 0.5134, 0.6425], ["O", 0.4002, 0.9525, 0.6842], ["Ge", 0.6256, 0.6731, 0.8518], ["O", 0.0727, 0.4049, 0.6632], ["O", 0.9902, 0.4038, 0.7792], ["O", 0.6676, 0.3572, 0.6208], ["O", 0.8742, 0.3966, 0.7257], ["O", 0.3381, 0.4952, 0.7781], ["Ge", 0.8156, 0.4882, 0.9505], ["Ge", 0.6553, 0.0037, 0.7863], ["Ge", 0.5037, 0.9584, 0.9007], ["O", 0.6275, 0.6014, 0.766], ["O", 0.9992, 0.5121, 0.618], ["Ge", 0.0174, 0.007, 0.7748], ["O", 0.5133, 0.0031, 0.9662], ["O", 0.4509, 0.7861, 0.9131], ["O", 0.5412, 0.8241, 0.77], ["O", 0.1951, 0.8477, 0.964], ["O", 0.3158, 0.3043, 0.8663], ["Ge", 0.8271, 0.3267, 0.76], ["O", 0.8338, 0.475, 0.6709], ["O", 0.4857, 0.4999, 0.9651], ["O", 0.7599, 0.4476, 0.9154], ["O", 0.1439, 0.9935, 0.9205], ["O", 0.4905, 0.503, 0.6176], ["O", 0.6028, 0.7039, 0.8167], ["O", 0.9963, 0.9422, 0.8114], ["O", 0.9908, 0.6632, 0.7757], ["Ge", 0.2815, 0.002, 0.9419], ["O", 0.2158, 0.0262, 0.6609], ["Ge", 0.57, 0.4128, 0.7788], ["O", 0.1718, 0.6866, 0.6659], ["Ge", 0.1318, 0.2575, 0.8736], ["O", 0.5034, 0.1964, 0.8498], ["O", 0.8269, 0.6477, 0.9642], ["Ge", 0.4932, 0.6407, 0.7014], ["O", 0.3954, 0.0254, 0.913], ["O", 0.4613, 0.642, 0.8647], ["O", 0.1799, 0.8341, 0.6173], ["O", 0.4465, 0.9899, 0.7414], ["O", 0.1832, 0.7657, 0.7253], ["Ge", 0.3083, 0.9956, 0.634], ["Ge", 0.0291, 0.0607, 0.9295], ["O", 0.4711, 0.0059, 0.6216], ["Ge", 0.1593, 0.9898, 0.8325], ["O", 0.3247, 0.4951, 0.9149], ["Ge", 0.7781, 0.3258, 0.6935], ["O", 0.2074, 0.6745, 0.8824], ["O", 0.6689, 0.8559, 0.9649], ["O", 0.3298, 0.6507, 0.9659], ["O", 0.8407, 0.6597, 0.6188], ["O", 0.6638, 0.5905, 0.662], ["O", 0.3159, 0.1432, 0.7139], ["O", 0.0828, 0.9878, 0.8645], ["O", 0.0329, 0.0091, 0.6185], ["O", 0.8247, 0.1614, 0.966], ["Ge", 0.0932, 0.5869, 0.7893], ["O", 0.6716, 0.3372, 0.9667], ["Ge", 0.0783, 0.5366, 0.8601], ["Ge", 0.345, 0.6328, 0.8919], ["O", 0.596, 0.2492, 0.7034], ["O", 0.1616, 0.4337, 0.8673], ["O", 0.677, 0.0564, 0.9157]]}, "definitions": "The barrier for holes is the channel's valence edge less the insulator's, and that for electrons is the insulator's conduction edge less the channel's. By our own rule, the glass's valence edge passes over one filled level for every 20 anions, which in oxides usually puts it 0.2 to 0.7 eV under the highest, and with nitrogen can put it further. Its conduction edge passes over up to as many empty levels that are spread over fewer than ten atoms.", "notes_on_the_results": {"known_limit": "Against 12 measured cases on GaN and SiC, ten of this method's conduction edges were within about 0.8 eV, as often high as low. MgO's was about 3 eV too low, and that of an oxide of Al and Ti 1.5 eV too high. So a change in the barrier for electrons between insulators was no better than predicting none. "}, "run_times": ["r²SCAN and HSE06 on the channel's crystal (8 atoms): 8 s on 16 vCPUs (Intel Xeon).", "melt, quench and vibrations of the glass with PET-MAD, 6 runs (115 atoms): 907 to 3,920 s each on 4 vCPUs (AMD EPYC, Intel Xeon).", "r²SCAN relaxation of the glass in the DFT code, 6 runs (115 atoms): 128 to 476 s each on 16 vCPUs (AMD EPYC, Intel Xeon).", "levels of the glass in the DFT code, once with HSE06 and twice with dielectric-dependent PBE0, 6 runs (115 atoms): 392 to 1,211 s each on 16 vCPUs (AMD EPYC).", "melt and quench of the insulator on the channel with PET-MAD, 10 runs (289 atoms): 684 to 1,157 s each on 16 vCPUs (AMD EPYC, Intel Xeon).", "r²SCAN relaxation of the stack in the DFT code, 10 runs (385 atoms): 258 to 454 s each on 16 vCPUs (AMD EPYC, Intel Xeon)."]}